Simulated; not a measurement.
{"formula": "Tl5PuTe4", "space_group": "C2/m", "property": "refractive index and optical absorption", "method": {"name": "r²SCAN+rVV10 by independent particles, moved to HSE06's gap, without excitons, local fields, phonons or spin–orbit coupling", "program": "dft", "known_error": "In our test on PbTe, whose gap spin–orbit coupling nearly closes, this method falsely made it a solar cell of 28% efficiency."}, "notes": ["In a magnet one shift for all transitions is crude, and those within an ion's own shell, which colour many such crystals, are missing. With Tl and Pu, spin–orbit coupling could lower the edge by anything from almost nothing to about 1.2 eV, and no value from this spectrum is corrected for that. If p, d or f levels of Tl, Pu and Te form a band edge, spin–orbit coupling mixes them, which can brighten a weak or forbidden transition, though not one that parity forbids, and can shrink the spread between polarisations. r²SCAN+rVV10 misplaces the f levels of Pu, so the transitions from or to them are unreliable.", "Spin–orbit coupling, which is left out, splits a partly filled f shell, and may change the gap and this spectrum markedly.", "The onsets share the error of HSE06's gap. We have no test on such magnets, and in our tests on four magnetic dioxides of actinides HSE06 missed the measured gap by 0.3 eV on average.", "The remaining notes are on the crystal's structure and ground state.", "A partly filled 5f shell has several states in r²SCAN, and a calculation can end in one that is up to 0.1 eV per atom above the lowest, with another gap and another ranking of the magnetic orders.", "The ground state's band edges weren't searched for again with spin–orbit coupling, so its gap with that may be too wide. The ground state's two gaps alone don't show whether spin–orbit coupling has inverted the bands.", "With moments on an open 5f shell, the gap in r²SCAN+rVV10 was typically one to two thirds of HSE06's in our tests, both without spin–orbit coupling, which may narrow them.", "With spin–orbit coupling a gap in r²SCAN+rVV10 is usually too narrow, unless the bands are inverted, so it needn't be nearer the real one than the gap without.", "r²SCAN+rVV10 can choose the wrong magnetic order, or give one to a crystal that really has none."], "caution": "Some of these results are doubtful; see the notes after them.", "structure": {"cell": {"a": 18.15, "b": 4.688, "c": 8.865, "beta": 112.91}, "sites": [["Tl", "2a", 0, 0, 0], ["Tl", "4i", 0.2687, 0, 0.3796], ["Tl", "4i", 0.3617, 0, 1.0018], ["Pu", "2c", 0, 0, 0.5], ["Te", "4i", 0.1677, 0, 0.786], ["Te", "4i", 0.4432, 0, 0.672]], "relaxed_in": "r²SCAN+rVV10", "starting_structure": "a calculated one from the Alexandria database"}, "values": {"refractive_index_at_long_wavelengths": 3.65, "electronic_permittivity": 13.3, "refractive_index_at_589_nm": 4.43, "refractive_index_at_589_nm_by_polarisation": {"at 42° from c": 4.31, "at 22° from b": 4.49, "at 29° from a": 4.48}, "birefringence_at_long_wavelengths": 0.317, "birefringence_at_589_nm": 0.181, "abbe_number": null, "onset_of_direct_absorption_at_1_per_μm_eV": 1.0, "onset_above_band_gap_eV": 0.37, "onset_of_direct_absorption_at_10_per_μm_eV": 1.68, "direct_absorption_at_589_nm_per_μm": 24, "efficiency_of_an_ideal_solar_cell_0.5_μm_thick_by_direct_absorption_percent": 15.9}, "ground_state": {"method": "r²SCAN+rVV10", "program": "dft", "energy_above_hull_meV_per_atom": 33, "magnetic_order": "antiferromagnetic"}, "notes_on_the_results": {"notes": ["Spin–orbit coupling takes much of r²SCAN+rVV10's gap, so this spectrum, which lacks it, may be far from the real one.", "Every transition is moved up by 0.19 eV, which makes the least direct gap 0.81 eV, as in HSE06. The band gap in HSE06 is 0.63 eV, and without phonons nothing is absorbed between the two.", "The transition across r²SCAN+rVV10's least direct gap is weak: its Kane energy 2|p|²/m is 0.01 eV, as a mean over polarisations. That is summed over the 2 transitions within about 0.03 eV of the lowest. The first transition at that point whose mean Kane energy is 1 eV or more lies 1.33 eV higher.", "Some polarisation reaches 1 per μm at 0.93 eV, and at 1.18 eV all of them do, a spread of 0.25 eV. The first polarisation lies at 55° from c and the last at 49° from a, 10° apart.", "Up to 8 eV, the mean ε₂, smoothed by 0.1 eV, has a peak of 21 at 3.1 eV.", "Light of 589 nm lies above the direct gap, so the index there is the real part of a complex one, which we haven't tested and which can change fast with the wavelength. The mean index rises by 0.1844 from 656 to 486 nm, for an Abbe number of 18.6, which doesn't count, since the crystal absorbs at or near those wavelengths.", "Sunlight (AM1.5G) offers 61.2 mA/cm² above the band gap of 0.63 eV, of which a film 500 nm thick on a mirror, with no reflection at its front, absorbs 48.6 by direct transitions. With only the radiative loss of a perfect absorber with that gap, a film's efficiency would be 15.9%.", "The remaining notes are on the crystal's structure and ground state.", "The ground state's moments on plutonium are the spins alone, without the orbital moments that spin–orbit coupling brings. The real moments on plutonium, and their order, may be quite different, or they may vanish."]}, "run_times": {"this_property": ["HSE06 single point with band energies, 2 runs (20 atoms, 12 k-points, bands at 6 k-points, spin-polarised): 30 to 48 min each on 32 vCPUs (Intel Xeon).", "PBEsol+U single point, 2 runs (20 atoms, 8 k-points, spin-polarised): 27 s to 3.9 min each on 4 vCPUs (Intel Xeon).", "PBEsol+U search for the lowest filling of the orbitals (20 atoms, 8 k-points, spin-polarised, light settings): 4.5 min on 4 vCPUs (Intel Xeon).", "r²SCAN+rVV10 single point with independent-particle optics, 2 runs (20 atoms, 64 k-points, spin-polarised): 7.1 min (1 k-point for the optics, 58 empty bands) and 2.8 h (143 empty bands, k·p interpolation between the k-points) on 16 vCPUs (Intel Xeon).", "Together these used 89 vCPU-hours."]}}